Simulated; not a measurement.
{"formula": "Lu3Ga5O12", "space_group": "Ia-3d", "property": "point defect", "of": {"defect": "interstitial H"}, "method": {"name": "r²SCAN supercell at one k-point, searched from several starting structures in PBEsol, corrected for its size, and set against HSE06's band edges", "program": "VASP 6.6.1, with our DFT code for the band edges and the permittivity, and pydefect 0.10.1 for the correction", "known_error": "Hydrogen's levels were 0.07 eV from measured ones on average in eight semiconductors, though in wide gaps it came out deep where a shallow state is also seen; formation energies were 0.5 eV off for Schottky and Frenkel pairs, nearly all in halides, and a like calculation of neutral oxygen vacancies was 0.8 eV off."}, "notes": ["Charges from +1 to −1 were calculated, in a supercell of 80 atoms whose images lie 10.5 Å apart. There, at one mean-value k-point, away from Γ, VASP relaxed ten defect structures with PBEsol, and then, with r²SCAN, the best at each charge that the defect held. A relaxation stops, often at its first step in the second functional, once it is predicted to gain under 4 meV more in the first or 8 meV in the second, and that gain is counted. One that runs out of steps may have up to 50 meV left. The size correction (after Kumagai and Oba) uses a static permittivity of 13.2.", "Only its likeliest places were calculated, so a lower one may have been missed. Only the nearest neighbours are listed, so longer bonds may be left out. HSE06 often makes so wide a gap too narrow, by a few tenths of an eV or, in the widest, by over 2 eV, so levels may lie further from one edge or both than is given, and one just inside the true gap may be missed. The edges' error also passes into the formation energies of charged states, and of those with a shallow or localised carrier.", "The remaining notes are on the crystal's structure and ground state.", "The gap in r²SCAN is typically 20 to 30% too narrow, by our tests."], "values": {"host_band_gap_eV": 5.2, "stable_charges": [1, -1], "transition_levels": [{"charges": "+1/-1", "above_valence_band_eV": 4.3, "below_conduction_band_eV": 0.9}], "formation_energy_with_fermi_level_at_valence_band_top_eV": {"+1": -1.9, "-1": 6.71}, "formation_energy_with_fermi_level_in_mid_gap_eV": 0.7, "growth_for_these_energies": {"favours_the_defect": "most", "chemical_potentials_from_elements_at_0_K_eV": {"H": -0.71}, "in_equilibrium_with": ["H₂ gas at 1000 K and 1 bar"]}}, "structure": {"cell": {"a": 12.172}, "sites": [["Lu", "24c", 0.125, 0, 0.25], ["Ga", "16a", 0, 0, 0], ["Ga", "24d", 0.375, 0, 0.25], ["O", "96h", 0.0266, 0.0569, 0.6505]], "relaxed_in": "r²SCAN", "starting_structure": "a calculated one from the Materials Project"}, "ground_state": {"method": "r²SCAN", "program": "our DFT code", "energy_above_hull_meV_per_atom": 0, "magnetic_order": "none"}, "notes_on_the_results": {"notes": ["Aligned by the mean electrostatic potential, HSE06's valence-band top lies 0.84 eV below r²SCAN's, and its conduction-band bottom 0.33 eV above r²SCAN's, whose gap is 4.04 eV with the supercell's settings. Unless it is said below, a deep level stays put while those edges move, so its depth changes by that edge's shift.", "The level (+1/−1) takes more than one electron at once (negative U), and there the charge 0 lies 0.88 eV higher by a hydrogen-like estimate.", "At a charge of +1, it has 1 O at 1.06 Å. At a charge of −1, it has 2 Ga at 1.71 Å and 1 Lu at 2.43 Å.", "H₂ is taken as no richer than at 1000 K and 1 bar, and all else is at 0 K. Steam and hydrogen's other gaseous compounds are counted only as solids at 0 K, so in a crystal that hydrogen reduces easily the true formation energy is higher. With the Fermi level less than 1.90 eV above the valence-band top its energy is below zero, so it would form until it had pushed the Fermi level back."]}, "run_times": {"this_property": ["Our DFT code, r²SCAN single point (80 atoms, 3×3×3 k-mesh): 17 s on 16 vCPUs (AMD EPYC).", "Our DFT code, HSE06 single point (80 atoms, 2×2×2 k-mesh): 3.9 min on 32 vCPUs (AMD EPYC).", "Our DFT code, r²SCAN single point with band energies (80 atoms, 3×3×3 k-mesh, bands at 4 k-points): 20 s on 16 vCPUs (AMD EPYC).", "Our DFT code, r²SCAN DFPT Γ-point phonons, permittivity and Born charges with their ground state (80 atoms, 3×3×3 k-mesh, further k-points of its own for the field's response): 8.7 min on 16 vCPUs (AMD EPYC).", "pydefect, finite-size charge corrections, 10 runs: 2 to 3 s each on 4 vCPUs, summing to 22 s.", "Its runs, timed or not, include those on the perfect crystal, and any on an element, but not those behind its hull of competing phases."]}}